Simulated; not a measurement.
{"formula": "NbB2", "space_group": "P6/mmm", "property": "lattice thermal conductivity", "of": {"temperature_K": 300}, "method": {"name": "the phonons' Boltzmann equation with three-phonon, four-phonon and isotope scattering but none by electrons, and wave-like tunnelling between branches, on forces from r²SCAN", "program": "The DFT code, phono3py 4.13 and FourPhonon 1.3, with our own scripts for the force constants", "known_error": "In our test on six metals, against the lattice's part in published calculations that have the electrons' scattering, three came within 15% and three were about 2 to 4 times too high, and four carbides and nitrides that we checked for their high values were 4 to 9 times too high."}, "notes": ["The conductivity is a mean over directions, for the perfect lattice as it is at 0 K, whether or not that survives to this temperature.", "The force constants were fitted to the forces in 78 randomly displaced supercells, without the long-range forces of Born charges, which need a gap.", "In r²SCAN the crystal has no gap, or one of under 0.1 eV. Heat that electrons carry, which is most of a good metal's, is left out, and so is their scattering of phonons. In our test, InAs, InSb and black phosphorus, whose calculated gaps are under 0.1 eV, came within 13% of their measured conductivities. Cu, TiC and θ-TaN came within 15% of the lattice's part in published calculations that have that scattering, but W was 4 times as high. Al was about 2 to 3.5 times as high as published even without it.", "The strongest bonds set the cubic forces' share, which says little of a loosely held atom.", "The carriers' medians are weighted by the heat that each mode carries, and that of the free path needn't be the product of the other two. These medians follow whichever modes still carry the heat, so more scattering can raise them.", "Branches are counted from the lowest at each wavevector.", "The phonons' mesh has 6,137 wavevectors, and a listed mode's share of the heat is that of all its equivalent wavevectors together. The modes nearest Γ also stand for the longer waves that the mesh misses, so their shares, and those of the lowest frequencies, depend on the mesh.", "The grains' walls are taken to scatter every phonon.", "The heat capacity and the diffusivity too are the vibrations' alone.", "The supercells' electrons are smeared by 0.2 eV, which weakens any anomaly that comes from the Fermi surface.", "Wavevectors q are in the reciprocal axes of the conventional cell."], "caution": "Some of these results are doubtful; see the notes after them.", "structure": {"cell": {"a": 3.103, "c": 3.322}, "sites": [["Nb", "1a", 0, 0, 0], ["B", "2d", "1/3", "2/3", 0.5]], "relaxed_in": "r²SCAN", "starting_structure": "a calculated one from the Materials Project"}, "values": {"conductivity_W_per_m_K": 83, "conductivity_by_axis_W_per_m_K": {"a": 94, "b": 94, "c": 62}, "isotopically_pure_conductivity_W_per_m_K": 88, "conductivity_in_100_nm_grains_W_per_m_K": 35, "lattice_thermal_diffusivity_mm2_per_s": 28, "isochoric_heat_capacity_MJ_per_m3_K": 2.93, "heat_carriers": {"median_free_path_nm": 160, "median_speed_km_per_s": 3.8, "median_lifetime_ps": 37, "percent_of_heat_capacity_that_carries_half_the_heat": 3.2}, "frequency_below_which_heat_is_carried_cm-1": {"50%": 150, "90%": 206}, "percent_of_heat_by_frequency_cm-1": {"0 to 75": 9, "75 to 100": 8, "100 to 125": 15, "125 to 150": 18, "150 to 175": 21, "175 to 200": 17, "200 to 225": 7, "over 225": 5}, "percent_of_heat_by_branch": {"1": 33, "2": 28, "3": 35, "4": 1, "5": 1, "6": 1, "7 to 9": 2}, "modes_that_carry_the_most_heat": [{"branch": 3, "at": "q = (1/19, 0, 0)", "equivalent_wavevectors": 6, "frequency_cm-1": 60, "speed_km_per_s": 8.9, "lifetime_ps": 120, "percent_of_heat": 3.1}, {"branch": 3, "at": "q = (2/19, 1/19, 1/17)", "equivalent_wavevectors": 24, "frequency_cm-1": 151, "speed_km_per_s": 6.4, "lifetime_ps": 50, "percent_of_heat": 1.7}, {"branch": 3, "at": "q = (1/19, 1/19, 1/17)", "equivalent_wavevectors": 12, "frequency_cm-1": 112, "speed_km_per_s": 7.7, "lifetime_ps": 55, "percent_of_heat": 1.6}, {"branch": 3, "at": "q = (1/19, 0, 2/17)", "equivalent_wavevectors": 12, "frequency_cm-1": 108, "speed_km_per_s": 7.0, "lifetime_ps": 66, "percent_of_heat": 1.5}, {"branch": 3, "at": "q = (2/19, 0, 1/17)", "equivalent_wavevectors": 12, "frequency_cm-1": 124, "speed_km_per_s": 7.3, "lifetime_ps": 62, "percent_of_heat": 1.5}, {"branch": 3, "at": "q = (1/19, 0, 1/17)", "equivalent_wavevectors": 12, "frequency_cm-1": 78, "speed_km_per_s": 8.3, "lifetime_ps": 31, "percent_of_heat": 1.3}, {"branch": 3, "at": "q = (1/19, 1/19, 2/17)", "equivalent_wavevectors": 12, "frequency_cm-1": 133, "speed_km_per_s": 6.5, "lifetime_ps": 67, "percent_of_heat": 1.2}, {"branch": 3, "at": "q = (2/19, 1/19, 2/17)", "equivalent_wavevectors": 24, "frequency_cm-1": 164, "speed_km_per_s": 5.4, "lifetime_ps": 45, "percent_of_heat": 1.1}], "heat_capacity_weighted_anharmonic_linewidth_percent_of_frequency": 0.36, "cubic_forces_at_classical_thermal_displacements_percent_of_harmonic": 14, "four_phonon_percent_of_heat_carrying_phonons_scattering": 10, "tunnelling_percent_of_conductivity": 0}, "measured": ["Measured: thermal conductivity 17 W/(m K) (296 K).", "Measured: thermal conductivity 16.7 W/(m K) (AlB2 type, 293 K).", "Measured: thermal conductivity 16.7 W/(m K) (296 K).", "Measured: thermal conductivity 17 W/(m K) (C32, hexagonal).", "Measured: thermal conductivity 16.75 W/(m K) (293 K).", "Measured: thermal conductivity 16.7 W/(m K) (hexagonal)."], "ground_state": {"method": "r²SCAN", "program": "dft", "energy_above_hull_meV_per_atom": 0, "magnetic_order": "none"}, "notes_on_the_results": {"notes": ["Its phonons live so long that scattering by electrons, which is left out, may well dominate. So the conductivity may be several times too high, and fall too fast with temperature.", "The conductivity would be 13% higher without four-phonon scattering, and 9% lower in the relaxation-time approximation.", "Our own correction for the longest sound waves, which phono3py's mesh samples poorly, gives 4% of the conductivity.", "A separate calculation of its harmonic spectrum, by frozen waves, found no imaginary mode at its own wavevectors."]}, "run_times": {"this_property": ["Drawing of randomly displaced supercells: 1 s on 4 vCPUs (Intel Xeon).", "r²SCAN single point, 76 runs: from 4 s (18 atoms, 108 k-points) to 38 s (30 atoms, 180 k-points) on 16 vCPUs, summing to 14 min.", "r²SCAN single point, 6 runs (18 atoms, 96 k-points): 13 to 24 s each on 4 vCPUs (AMD EPYC), summing to 1.9 min.", "phono3py and FourPhonon, phonon Boltzmann transport with three-phonon scattering and randomly sampled four-phonon processes, after a fit of force constants to given forces (3 atoms, 6,137 three-phonon q-points): 4.9 min on 16 vCPUs (AMD EPYC).", "Together these used 5.1 vCPU-hours."]}}